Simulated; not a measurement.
{"formula": "EuIr2P2", "space_group": "P3_221", "property": "lattice thermal conductivity", "of": {"temperature_K": 300}, "method": {"name": "the phonons' Boltzmann equation with three-phonon, four-phonon and isotope scattering but none by spins, and wave-like tunnelling between branches, on forces from r²SCAN", "program": "The DFT code, phono3py 4.13 and FourPhonon 1.3, with our own scripts for the force constants", "known_error": "In our test of r²SCAN near 300 K on 44 crystals that are bonded in three dimensions, it lay typically 13% above single crystals' measured values and 50% above polycrystals', and one in ten was off by a factor of 2. None of those was a metal or a magnet, or held hydrogen."}, "notes": ["The crystal is taken as perfectly ordered, and any mixing of its elements on one kind of site, as in a solid solution, would usually lower the conductivity, and greatly if their masses differ widely.", "The conductivity is a mean over directions, for the perfect lattice as it is at 0 K, whether or not that survives to this temperature.", "The force constants were fitted to the forces in 48 randomly displaced supercells, with Born charges found by perturbation theory with PBEsol+U, on the crystal as relaxed in that, with a U of 8.8 eV on Eu.", "The strongest bonds set the cubic forces' share, which says little of a loosely held atom.", "The carriers' medians are weighted by the heat that each mode carries, and that of the free path needn't be the product of the other two. These medians follow whichever modes still carry the heat, so more scattering can raise them.", "Branches are counted from the lowest at each wavevector.", "The phonons' mesh has 567 wavevectors, and a listed mode's share of the heat is that of all its equivalent wavevectors together. The modes nearest Γ also stand for the longer waves that the mesh misses, so their shares, and those of the lowest frequencies, depend on the mesh.", "Tunnelling between branches is in the conductivity, and is left out of the shares of the heat and of the medians.", "The grains' walls are taken to scatter every phonon. The values by axis within one grain include tunnelling.", "An element's sites are numbered in the order in which the structure lists them.", "The heat capacity and the diffusivity too are the vibrations' alone.", "Wavevectors q are in the reciprocal axes of the conventional cell.", "The values leave out spin–orbit coupling.", "The remaining notes are on the crystal's structure and ground state.", "r²SCAN can make the volume of a compound of divalent Eu 5% too small.", "r²SCAN puts europium's filled 4f states too high, so the real gap may be much wider than r²SCAN's.", "The ground state's band edges weren't searched for again with spin–orbit coupling, so its gap with that may be too wide. The ground state's two gaps alone don't show whether spin–orbit coupling has inverted the bands.", "With spin–orbit coupling a gap in r²SCAN is usually too narrow, unless the bands are inverted, so it needn't be nearer the real one than the gap without.", "r²SCAN can choose the wrong magnetic order, or give one to a crystal that really has none."], "structure": {"cell": {"a": 6.679, "c": 7.08}, "sites": [["Eu", "3a", 0.3964, 0, "2/3"], ["Ir", "3a", 0.8687, 0, "2/3"], ["Ir", "3b", 0.4882, 0, "1/6"], ["P", "6c", 0.1194, 0.7797, 0.0433]], "relaxed_in": "r²SCAN", "starting_structure": "a calculated one from the Materials Project"}, "values": {"conductivity_W_per_m_K": 5.5, "conductivity_by_axis_W_per_m_K": {"a": 4.3, "b": 4.3, "c": 7.9}, "isotopically_pure_conductivity_W_per_m_K": 5.6, "conductivity_in_100_nm_grains_W_per_m_K": 3.3, "conductivity_by_axis_within_one_100_nm_grain_W_per_m_K": {"a": 2.6, "b": 2.6, "c": 4.8}, "frequency_below_which_heat_is_carried_in_100_nm_grains_cm-1": {"50%": 58, "90%": 116}, "percent_of_heat_by_the_lowest_three_branches_in_100_nm_grains": 61, "lattice_thermal_diffusivity_mm2_per_s": 2.7, "isochoric_heat_capacity_MJ_per_m3_K": 2.03, "heat_carriers": {"median_free_path_nm": 54, "median_speed_km_per_s": 2.1, "median_lifetime_ps": 27, "percent_of_heat_capacity_that_carries_half_the_heat": 1.1}, "frequency_below_which_heat_is_carried_cm-1": {"50%": 47, "90%": 99}, "percent_of_heat_by_frequency_cm-1": {"0 to 20": 8, "20 to 40": 26, "40 to 60": 32, "60 to 80": 16, "80 to 100": 8, "100 to 120": 4, "120 to 140": 3, "over 140": 3}, "percent_of_heat_by_branch": {"1": 20, "2": 24, "3": 29, "4": 7, "5": 3, "6": 1, "7 to 45": 16}, "modes_that_carry_the_most_heat": [{"branch": 3, "at": "q = (1/9, 0, 0)", "equivalent_wavevectors": 6, "frequency_cm-1": 27, "speed_km_per_s": 4.2, "lifetime_ps": 60, "percent_of_heat": 5.2}, {"branch": 3, "at": "q = (0, 0, 1/7)", "equivalent_wavevectors": 2, "frequency_cm-1": 33, "speed_km_per_s": 4.7, "lifetime_ps": 81, "percent_of_heat": 3.6}, {"branch": 3, "at": "q = (0, 1/9, 1/7)", "equivalent_wavevectors": 6, "frequency_cm-1": 42, "speed_km_per_s": 4.3, "lifetime_ps": 40, "percent_of_heat": 3.5}, {"branch": 3, "at": "q = (1/9, 0, 1/7)", "equivalent_wavevectors": 6, "frequency_cm-1": 43, "speed_km_per_s": 4.4, "lifetime_ps": 38, "percent_of_heat": 3.4}, {"branch": 3, "at": "q = (1/9, 1/9, 1/7)", "equivalent_wavevectors": 12, "frequency_cm-1": 56, "speed_km_per_s": 3.7, "lifetime_ps": 28, "percent_of_heat": 2.8}, {"branch": 2, "at": "q = (1/9, 0, 0)", "equivalent_wavevectors": 6, "frequency_cm-1": 16, "speed_km_per_s": 2.5, "lifetime_ps": 77, "percent_of_heat": 2.4}, {"branch": 1, "at": "q = (1/9, 0, 0)", "equivalent_wavevectors": 6, "frequency_cm-1": 12, "speed_km_per_s": 1.9, "lifetime_ps": 110, "percent_of_heat": 2.1}, {"branch": 3, "at": "q = (1/9, 1/9, 0)", "equivalent_wavevectors": 6, "frequency_cm-1": 46, "speed_km_per_s": 3.7, "lifetime_ps": 33, "percent_of_heat": 1.8}], "heat_capacity_weighted_anharmonic_linewidth_percent_of_frequency": 0.59, "cubic_forces_at_classical_thermal_displacements_percent_of_harmonic": 16, "four_phonon_percent_of_heat_carrying_phonons_scattering": 4, "tunnelling_percent_of_conductivity": 2}, "ground_state": {"method": "r²SCAN", "program": "dft", "energy_above_hull_meV_per_atom": 0, "magnetic_order": "antiferromagnetic"}, "notes_on_the_results": {"notes": ["The forces are those of the antiferromagnetic state that was calculated, at 0 K. Its spins then have less symmetry than the crystal, so the fit averages the force constants over their domains, and misses the harmonic forces by 0.7%. Heat that the spins carry is left out, and so is their scattering of phonons. That scattering would lower the lattice's part, above all where the spins are disordered. In our test at 300 K, MnF₂, MnO and MnTe, and NiO and Fe₂O₃ with a U, came out at 0.7 to 1.4 times their measured conductivities, but Cr₂O₃ at 3.4 times.", "The conductivity would be 5% higher without four-phonon scattering, and unchanged in the relaxation-time approximation.", "Our own correction for the longest sound waves, which phono3py's mesh samples poorly, gives 12% of the conductivity.", "By the fitted force constants, the lowest optical mode at Γ is 85 cm⁻¹, moving the atoms mostly perpendicular to c, with 86% of its kinetic energy on Eu and 13% on Ir; and the lowest mode of the waves that double the cell, at A, is 47 cm⁻¹, moving the atoms mostly perpendicular to c, with 80% of its kinetic energy on Ir (64% on Ir2 and 16% on Ir1) and 14% on Eu. A mode can be low because its atoms are heavy, so these shares needn't show which atom is held most loosely.", "A separate calculation of its harmonic spectrum, by frozen waves, found no imaginary mode at its own wavevectors."]}, "run_times": {"this_property": ["Drawing of randomly displaced supercells: 3 s on 4 vCPUs (AMD EPYC).", "r²SCAN single point, 50 runs (spin-polarised): from 2.0 min (90 atoms, 12 k-points) to 9.5 min (150 atoms, 12 k-points) on 16 vCPUs (AMD EPYC), summing to 4.7 h.", "r²SCAN single point, 2 runs (150 atoms, 32 k-points, spin-polarised): 12 to 15 min each on 32 vCPUs (Intel Xeon).", "PBEsol+U single point (30 atoms, 24 k-points, spin-polarised): 79 s on 4 vCPUs (AMD EPYC).", "PBEsol+U single point, 2 runs (30 atoms, spin-polarised): 47 s (72 k-points) and 65 s (80 k-points) on 16 vCPUs (AMD EPYC).", "PBEsol+U relaxation (30 atoms, 45 k-points, spin-polarised, 5 steps): 73 s on 16 vCPUs (AMD EPYC).", "PBEsol+U single point with band energies, 3 runs (30 atoms, 72 k-points, spin-polarised): from 2.6 min (bands at 91 k-points) to 3.0 min (bands at 90 k-points) on 16 vCPUs (AMD EPYC), summing to 8.2 min.", "PBEsol+U DFPT permittivity and Born charges with their ground state (30 atoms, 72 k-points, 144-point k-mesh for the density and further k-points of its own for the field's response, spin-polarised): 24 min on 32 vCPUs (Intel Xeon).", "phono3py and FourPhonon, phonon Boltzmann transport with three-phonon scattering and randomly sampled four-phonon processes, after a fit of force constants to given forces (15 atoms, 567 three-phonon q-points): 7.5 min on 16 vCPUs (AMD EPYC).", "Together these used 107 vCPU-hours."]}}